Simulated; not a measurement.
{"formula": "Rb2NaYbF6", "space_group": "R-3", "property": "relaxed structure and formation energy", "method": {"name": "r²SCAN", "program": "our DFT code", "known_error": "On oxides and halides in our tests, it missed measured formation enthalpies by 0.07 eV per atom and volumes by 1% on average. Its competing phases and elements may have used any of our builds. Put on one zero, their energies agreed within 0.13 meV per atom in nine of ten, but about one magnetic run in fifty ended in another state."}, "notes": ["The values with spin–orbit coupling rest on a further run, with no atom moved and the spins started along c. All the others leave it out. In our tests on six compounds, our DFT code and VASP differed by 0.01 eV per atom on average in the coupling's effect on the formation energy.", "The hull is built from a list of measured and predicted phases of these elements, in the same method. Most of those were relaxed by a learned potential and then loosely by DFT, which in a few left the potential's cell as it was.", "The formation energy is relative to bcc Rb, bcc Na, fcc Yb and F₂ molecules.", "r²SCAN binds trivalent Yb too weakly, by about 0.6 eV for each Yb atom beyond its usual error, and divalent YbCl₂ by 0.4, in our tests against measurement. It also puts Yb's filled 4f levels too high, which narrows the gap of a compound of divalent Yb or closes it.", "Its gap is called direct or indirect in the zone of the magnetic cell, which is twice as large as the crystal's primitive cell and folds its bands.", "Beside the open 4f shell of trivalent Ce, Eu or Yb, the gap in r²SCAN usually opens at the 4f levels, and was 4 to 8 times too narrow in our tests on five oxides.", "With spin–orbit coupling a gap in r²SCAN is usually too narrow, so it needn't be nearer the real one than the gap without.", "r²SCAN can choose the wrong magnetic order, or give one to a crystal that really has none."], "caution": "Some of these results are doubtful; see the notes after them.", "values": {"formation_energy_eV_per_atom": -3.468, "energy_above_hull_meV_per_atom": 0, "cohesive_energy_eV_per_atom": 4.46, "band_gap_eV": 1.21, "gap_is_direct": false, "least_direct_gap_eV": 1.23, "density_g_per_cm3": 4.73, "volume_Å3_per_atom": 16.87, "magnetic_order": "antiferromagnetic", "kind_of_order_is_decided_in_this_method": true, "net_moment_μB_per_formula_unit": 0.0, "formation_energy_with_spin_orbit_eV_per_atom": -3.48, "band_gap_with_spin_orbit_eV": 0.92, "dimensions_of_bonding": 3, "is_polar": false, "nearest_neighbours_Å": {"Yb–F": 2.13, "Na–F": 2.26, "Rb–F": 2.98}, "neighbours": {"Rb": "12 F at 2.98 to 3.24 Å [RbF₁₂ cuboctahedron]", "Na": "6 F at 2.26 Å [NaF₆ octahedron]", "Yb": "6 F at 2.13 Å [YbF₆ octahedron]", "F": "1 Yb at 2.13 Å, 1 Na at 2.26 Å and 4 Rb at 2.98 to 3.24 Å"}, "shortest_distances_of_other_pairs_Å": {"Rb–Na": 3.76, "Rb–Yb": 3.79}, "lowest_mixture_of_other_formulas": [{"formula": "Rb3YbF6", "space_group": "P2_1/c", "share_of_atoms": 0.667, "formation_energy_eV_per_atom": -3.44, "structure_is_by_analogy": true}, {"formula": "NaYbF4", "space_group": "I4_1/amd", "share_of_atoms": 0.2, "formation_energy_eV_per_atom": -3.779, "structure_is_from": "the Materials Project"}, {"formula": "NaF", "space_group": "Fm-3m", "share_of_atoms": 0.133, "formation_energy_eV_per_atom": -2.951, "structure_is_from": "the Materials Project"}], "energy_above_that_mixture_meV_per_atom": -25}, "structure": {"cell": {"a": 6.221, "c": 15.1}, "sites": [["Rb", "6c", 0, 0, 0.2489], ["Na", "3a", 0, 0, 0], ["Yb", "3b", 0, 0, 0.5], ["F", "18f", 0.0089, 0.4829, 0.247]], "relaxed_in": "r²SCAN", "before_relaxation": {"source": "a guess, made by putting other elements into another crystal's structure, and relaxing or resizing it with learned potentials", "space_group": "I4/m", "cell": {"a": 6.152, "c": 8.764}, "sites": [["Rb", "4d", 0, 0.5, 0.25], ["Na", "2a", 0, 0, 0], ["Yb", "2b", 0, 0, 0.5], ["F", "4e", 0, 0, 0.2566], ["F", "8h", 0.2354, 0.2767, 0]]}}, "notes_on_the_results": {"notes": ["DFT reaches this structure both by itself and after a learned potential has taken the relaxation's first steps. No distortion of lower symmetry was looked for, except any that an order of spins or orbitals brings, so the crystal may be unstable against one.", "The crystal's relaxation began in space group I4/m with 10 atoms in the primitive cell, and didn't keep that symmetry.", "Through its 6 F, Na shares corners with 6 Yb. Through its 6 F, Yb shares corners with 6 Na. That count leaves out Rb.", "Another structure of this formula, one built by analogy with a form of Rb₂NaHoF₆, in space group I4/m, is level with the crystal, and has nearly the same volume.", "The starting structure's symmetry leaves electrons in a partly filled degenerate level, so strains that split it were tried too, and led to this state.", "Spin–orbit coupling, which the search of orders leaves out, splits an f shell's levels by itself, so the real crystal may gain nothing by distorting."]}, "run_times": {"relaxation_and_ground_state": ["The learned potential PET-MAD, first guess at the structure, which DFT may not use (10 atoms): 13 s on 4 vCPUs (AMD EPYC).", "Our DFT code, r²SCAN single point, 6 runs (10 atoms, spin-polarised): from 10 s (4×4×4 k-mesh) to 27 s (5×5×5 k-mesh, light settings) on 4 vCPUs, summing to 2.1 min.", "Our DFT code, r²SCAN single point, 2 runs (spin-polarised): 11 s (10 atoms, 8×8×8 k-mesh) and 27 s (20 atoms, 100 k-points, light settings) on 16 vCPUs (AMD EPYC).", "Our DFT code, r²SCAN relaxation, 2 runs (10 atoms, spin-polarised): 33 s (108 k-points, 4 steps) and 64 s (6×6×6 k-mesh, 11 steps) on 16 vCPUs.", "Our DFT code, r²SCAN single point, 5 runs (10 atoms, light settings): from 9 s (6×6×6 k-mesh) to 21 s (120 k-points, spin-polarised) on 4 vCPUs (Intel Xeon), summing to 85 s.", "Our DFT code, r²SCAN single point, 8 runs (spin-polarised): from 5 s (20 atoms, 60 k-points, light settings) to 31 s (20 atoms, 108 k-points) on 16 vCPUs, summing to 2.0 min.", "Our DFT code, r²SCAN relaxation, 3 runs (spin-polarised): from 11 s (10 atoms, 60 k-points, 6 steps) to 45 s (20 atoms, 108 k-points, 5 steps) on 16 vCPUs, summing to 96 s.", "Our DFT code, r²SCAN single point with band energies, 3 runs (20 atoms, spin-polarised): from 10 s (24 k-points, bands at 14 k-points) to 31 s (108 k-points, bands at 134 k-points) on 16 vCPUs (AMD EPYC), summing to 71 s.", "Our DFT code, r²SCAN+SOC single point with band energies, 2 runs (20 atoms, 24 k-points): 32 s (bands at 14 k-points) and 50 s (with a search for the band edges over many further k-points) on 16 vCPUs (AMD EPYC).", "Together these used 2.5 vCPU-hours."]}}